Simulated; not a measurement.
{"film": "amorphous In–Ga–Zn oxide (In:Ga:Zn = 1:3:6)", "defect": "two H in an oxygen vacancy", "series": "Pairs of H in oxygen vacancies in amorphous In–Ga–Zn oxide (In:Ga:Zn = 1:3:6), from site to site", "method": "Plane-wave PAW DFT in our DFT code, at the one k-point (¼, ¼, ¼) and at the film's own fixed lattice. r²SCAN found the structures, with the middle of a smooth cutoff at 330 eV in the searches and then at 540 eV. HSE06, DD-PBE0 and HISS are single points at those structures, at 510 eV. DD-PBE0 has 1/ε∞ = 0.288 of exact exchange, by the film's calculated ε∞, and HISS is a double range-separated hybrid. An even number of electrons was relaxed without spin, and then tested for a lower magnetic state in r²SCAN, but in the hybrids only at saddles with a narrow gap. \"HSE06, relaxed\" is no single point, but has each structure converged again in HSE06. At each charge DFT relaxed starting structures about the site, and for a full shell that stayed there a learned potential proposed more. The lowest form at the site was taken, which needn't be the lowest in the cell. Where hops were searched, it then settled, step by step, into any lower minimum that it reaches with its electrons kept, either over less than 0.2 eV or, if that minimum is no hop away, by a way no higher than its lowest hop. Values are for the settled form unless they say otherwise. At charge 0 only forms with both H on metals were searched, and others may lie lower. At +2, which was searched less widely, the pair is H₂, or one H on metal with a hydroxyl near it. A formation energy has the Fermi level at the conduction edge, counts O from ½O₂ and H from ½H₂ at rest, and has Kumagai and Oba's correction for a charge's images. A level (q/q′) is the Fermi level at which those charges tie. Levels are counted from the same method's conduction edge in the perfect cell, with its atoms at rest, so a negative one is in the gap and a positive one in the band. That edge is at Γ, from a 2×2×2 mesh. Electrons that spread over more than a quarter of the atoms are the band's, and give no value. Atoms' shares and charges, lengths and harmonic wavenumbers are r²SCAN's. A free energy adds the ideal gas and three modes for each atom that comes or goes, and no other change in the film's vibrations or edges. To see whether the glass itself had relaxed, each full shell's form was undone, with any missing O put back in the best of up to 25 holes. A form one hop away wasn't, and may include such a gain. It's the end of one of the lowest few hops, and others may end lower. In, Ga and Zn count as bonded to O within 2.65, 2.35 and 2.5 Å, and to H within 2.45, 2.2 and 2.25. A bond to O is broken or made if it passes that by 0.15 Å on both sides. Coordinates are in Å from the O, the vacant site, the H or the middle of two H.", "film's_making": "The film is modelled by 8 cubic, periodic and stoichiometric cells of 154 atoms, with no surface and no hydrogen of their own. A learned potential cooled each from a melt, at 10 K/ps from 1,900 to 700 K, at no pressure. r²SCAN relaxed the cells to zero pressure, though a cube keeps a shear stress of about 1 GPa, and aged them: it put a vacancy (neutral, and +2) or a proton at each O, or a hydride beside each metal atom, relaxed, undid that and relaxed again, and kept any form that was over 0.04 eV lower with no O–O or metal–metal bond. A wider search can still find lower ones. A sputtered or ALD film isn't made so, and its structure may differ.", "known_errors": "At 34 sites r²SCAN's search was repeated with twice the effort and another seed. Of their 60 forms, 49 kept their energy within 0.05 eV. Seven came out lower, by up to 0.4 eV (about 30% of r²SCAN's gap), and four higher, by up to 0.75. Forms in five compositions were relaxed again in cells eight times as large, in r²SCAN at the lower cutoff and with no new search. Some bare vacancies then gave their electrons to the band, and fell by 0.4 to 1.5 eV (30% of r²SCAN's gap or more), so the small cell can hold forms that a film wouldn't. They were all three neutral ones whose filled level lay within 0.3 eV of the conduction edge, three of 13 from there to 0.7, and seven of nine at +1 within 0.6, but none of 13 deeper forms. With electrons kept at the defect, 39 levels moved by 0.05 eV (root mean square; 4% of that gap), and 81 formation energies by 0.06, but 20 others, in which more than five atoms move over 0.5 Å, by 0.18 (15%). At the same structures, 16 r²SCAN levels differed in VASP by 0.04 eV, and 40 formation energies by 0.07 (root mean squares; 3 and 5% of the gap). From each method's conduction edge, 29 levels lay on average 0.57 eV higher in r²SCAN than in the RPA with G₀W₀'s edge, and 0.40 higher in HSE06 (19 and 14% of G₀W₀'s gap). DD-PBE0's and HISS's differed from the RPA's by 2 and 5% of it (root mean squares), though their gaps are 17% wider.", "lab_check": "We found no measured thermodynamic level or formation energy of this defect in an amorphous film, so those and their trends with composition are unchecked. HSE06's gap of amorphous InGaZnO₄ is 21% under measured ones, and DD-PBE0's and HISS's are 8 to 9% over.", "cell": {"atoms": "In7 Ga21 Zn42 O84", "side_Å": 12.59, "film's_density_g/cm³": 5.44}, "site": "cell 7, site 91 (Zn4), an O that was chosen at random, apart from its cell's others", "that_O_in_the_perfect_film": {"its_metals_(and_how_many_O_each_has)": "Zn at 1.93 Å (4 O), Zn at 1.98 Å (4 O), Zn at 2.00 Å (4 O), Zn at 2.11 Å (4 O)", "Bader_charge_e": -1.26, "electron's_potential_energy_over_the_mean_at_O_eV": -0.01, "atoms_within_3.5_Å_xyz": "O 0.00 0.00 0.00; Zn 0.58 1.18 -1.42; Zn 1.06 0.62 1.55; Zn -1.97 0.28 0.21; Zn 0.69 -1.63 -1.15; O 2.47 -0.91 -1.31; O 2.34 -0.73 1.87; O -0.73 -1.94 -2.42; O -2.81 -0.75 -1.34; O -0.33 0.83 -3.10; O -0.37 2.94 -1.28; O -2.55 -0.53 1.90; O -2.54 2.14 0.21; O 0.16 1.01 3.25; Ga -1.75 -0.39 -3.00"}, "cell's_gap_eV": {"r²SCAN": 1.67, "HSE06": 2.87, "DD-PBE0": 3.94, "HISS": 3.77, "HSE06, relaxed": 2.91}, "calculated_static_permittivity_in_the_correction": 11.7, "charges": [{"charge": "+2", "starting_structures": "31, of which 2 went to another place or bonding", "hydrogen_is": "one H on metal and a hydroxyl", "hydrogen": [{"nearest_O_Å": 2.862, "its_metals": "Zn at 1.64 Å (3 O), Zn at 1.68 Å (3 O)", "other_H_Å": 3.683, "Bader_charge_e": -0.41}, {"nearest_O_Å": 1.005, "next_O_Å": 1.71, "between_those_O_Å": 2.71, "nearest_O's_metals": "Ga at 1.92 Å (4 O), Zn at 2.05 Å (4 O), Zn at 2.16 Å (4 O)", "other_H_Å": 3.683, "Bader_charge_e": 0.63}], "from_the_chosen_site_Å": 2.04, "film's_change": {"furthest_move": "Zn by 0.97 Å", "move_over_0.5_Å": "2 Zn", "bonds_made": "1 Ga–O and 1 Zn–O"}, "atoms_within_3.5_Å_xyz": "O -1.45 0.89 -0.28; H 1.44 -0.89 -0.72; H -1.44 0.89 0.72; Zn -1.75 -1.11 -0.65; Zn 2.37 -0.63 0.65; O -1.48 -1.91 1.04; Zn -0.15 2.49 -0.91; O 1.37 -0.37 2.33; O 0.74 1.47 -2.18; Zn 0.68 1.50 2.21; O -1.17 0.79 2.41; Zn 1.81 -0.26 -2.19; O 1.12 2.69 0.70; In -0.54 -1.16 2.75", "H's_wavenumbers_cm⁻¹": [2959, 1606, 1135, 1116, 972, 526], "formation_energy_eV": {"r²SCAN": 2.84, "HSE06": 3.28, "DD-PBE0": 4.2, "HISS": 4.24, "HSE06, relaxed": 3.31}, "of_which_the_images'_correction_in_r²SCAN_eV": 0.5, "to_add_for_a_free_energy_eV": {"for its O, against 0.2 bar of O₂": {"100 °C": -0.39}, "for its H, against 0.05 bar of H₂": {"100 °C": 0.75}, "note": "Those two gases can't be in equilibrium together. In H₂, water sets a far lower potential for O, which wasn't calculated."}}, {"charge": "+1", "starting_structures": "2, of which 1 gave electrons to the conduction band", "hydrogen_is": "two H on metals", "hydrogen": [{"nearest_O_Å": 2.853, "its_metals": "Zn at 1.64 Å (3 O), Zn at 1.68 Å (3 O)", "other_H_Å": 2.948, "Bader_charge_e": -0.42}, {"nearest_O_Å": 2.478, "its_metals": "Zn at 1.72 Å (3 O), Zn at 1.76 Å (3 O)", "other_H_Å": 2.948, "Bader_charge_e": -0.32}], "from_the_chosen_site_Å": 1.04, "film's_change": {"furthest_move": "Zn by 0.91 Å", "move_over_0.5_Å": "2 Zn and 1 O", "bonds_broken": "1 Zn–O", "bonds_made": "1 Zn–O"}, "formation_energy_eV": {"r²SCAN": 5.12, "HSE06": 5.86, "DD-PBE0": 6.46, "HISS": 6.77}, "of_which_the_images'_correction_in_r²SCAN_eV": 0.13}, {"charge": "0", "starting_structures": "39", "hydrogen_is": "two H on metals", "hydrogen": [{"nearest_O_Å": 2.817, "its_metals": "Zn at 1.66 Å (3 O), Zn at 1.67 Å (3 O)", "other_H_Å": 2.873, "Bader_charge_e": -0.42}, {"nearest_O_Å": 2.607, "its_metals": "Zn at 1.71 Å (3 O), Zn at 1.74 Å (3 O)", "other_H_Å": 2.873, "Bader_charge_e": -0.43}], "from_the_chosen_site_Å": 1.0, "film's_change": {"furthest_move": "Zn by 1.01 Å", "move_over_0.5_Å": "2 Zn and 1 O", "bonds_broken": "1 Zn–O", "bonds_made": "1 Zn–O"}, "atoms_within_3.5_Å_xyz": "H -0.11 1.43 -0.14; H 0.11 -1.43 0.14; Zn 0.37 -1.05 -1.54; Zn 0.85 1.64 1.21; O 1.97 0.02 -1.66; Zn 0.31 1.98 -1.65; O 2.08 0.24 1.53; Zn 2.94 -0.47 -0.02; Zn 0.82 -2.98 0.10; O -1.12 -1.17 -2.73; Zn -3.10 1.25 -0.09; O -2.97 0.32 1.57; O -0.17 1.89 2.87", "H's_wavenumbers_cm⁻¹": [1578, 1304, 1152, 977, 598, 556], "formation_energy_eV": {"r²SCAN": 3.53, "HSE06": 3.48, "DD-PBE0": 3.5, "HISS": 3.74, "HSE06, relaxed": 3.47}, "to_add_for_a_free_energy_eV": {"for its O, against 0.2 bar of O₂": {"100 °C": -0.39}, "for its H, against 0.05 bar of H₂": {"100 °C": 0.61}, "note": "Those two gases can't be in equilibrium together. In H₂, water sets a far lower potential for O, which wasn't calculated."}}], "level_(+2/0)_from_the_conduction_edge_eV": {"r²SCAN": 0.34, "HSE06": 0.1, "DD-PBE0": -0.35, "HISS": -0.25, "HSE06, relaxed": 0.08}, "stable_charge_at_the_conduction_edge,_before_any_hop": {"r²SCAN": "+2", "HSE06": "+2", "DD-PBE0": "0", "HISS": "0", "HSE06, relaxed": "+2"}, "those_methods_agree_on_it": false, "formation_energy_of_this_site's_vacancy_with_no_H,_before_any_settling_elsewhere,_by_charge_eV": {"+2": {"r²SCAN": 4.34, "HSE06": 4.76, "DD-PBE0": 5.71, "HISS": 5.81, "HSE06, relaxed": 4.79}, "0": {"r²SCAN": 3.73, "HSE06": 3.6, "DD-PBE0": 3.68, "HISS": 4.02, "HSE06, relaxed": 3.6}}, "energy_of_filling_it_from_H₂,_for_each_H,_with_electrons_at_the_conduction_edge_eV": {"from charge 0 to 0": {"r²SCAN": -0.1, "HSE06": -0.06, "DD-PBE0": -0.09, "HISS": -0.14, "HSE06, relaxed": -0.06}, "from charge +2 to 0": {"r²SCAN": -0.41, "HSE06": -0.64, "DD-PBE0": -1.11, "HISS": -1.03, "HSE06, relaxed": -0.66}}, "notes": ["At charge +1, in relaxed HSE06, the electrons lie in the conduction band, so there is no value.", "At charge +1, the program warns of gap_may_close in relaxed HSE06.", "At charge +1, relaxing in HSE06 led to another structure, with a move of 1.4 Å, so that has no value."], "note_on_the_runs": "A run of rough relaxations has up to four, with the time of all and the steps of the longest.", "run_times": ["rough r²SCAN relaxations of a search, in our DFT code, 24 runs (154 to 155 atoms): 41 to 458 s each on 8 vCPUs (AMD EPYC).", "relaxations with a learned potential, and not DFT, 2 runs (155 atoms): 3 to 4 s each on one shared H100.", "r²SCAN relaxation and single point, in our DFT code, 3 runs (155 atoms): 209 to 549 s each on 8 vCPUs (AMD EPYC).", "single points in HSE06, DD-PBE0, HISS, with the search for lower states, in our DFT code, 4 runs (154 to 155 atoms): 49 to 143 s each on one H200.", "HSE06 relaxation and single point, in our DFT code, 4 runs (154 to 155 atoms): 19 to 70 s each on one H200.", "r²SCAN force constants by finite differences, in our DFT code, 3 runs (154 to 155 atoms): 215 to 789 s each on 8 vCPUs (AMD EPYC).", "the molecule O₂ in each method, in our DFT code (2 atoms): 270 s on 8 vCPUs (AMD EPYC).", "the molecule H₂ in each method, in our DFT code (2 atoms): 46 s on one H200.", "r²SCAN relaxation and single point, in our DFT code (154 atoms): 21 s on one H200.", "single points in r²SCAN, HSE06, DD-PBE0, HISS, with the search for lower states, in our DFT code (154 atoms): 91 s on one H200.", "single points in HSE06, with the search for lower states, in our DFT code (154 atoms): 38 s on one H200."]}